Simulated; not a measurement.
{"formula": "SrYIn", "space_group": "Pnma", "property": "refractive index and optical absorption", "method": {"name": "r²SCAN with spin–orbit coupling, by independent particles, with the shift that would give HSE06's gap without the coupling, and without excitons, local fields or phonons", "program": "dft"}, "notes": ["Optical spectrum by independent particles, in the DFT code with r²SCAN and spin–orbit coupling, on the structure that r²SCAN relaxed, without excitons, local fields or phonons. Each transition is smeared by 0.1 eV, which limits how well an onset is placed.", "The remaining notes are on the crystal's structure and ground state.", "In an intermetallic compound, boride, carbide or silicide of a transition metal, the gap in r²SCAN can be too wide as well as too narrow."], "caution": "Some of these results are doubtful; see the notes after them.", "structure": {"cell": {"a": 8.504, "b": 5.242, "c": 9.249}, "sites": [["Sr", "4c", 0.0173, 0.25, 0.1825], ["Y", "4c", 0.1496, 0.25, 0.5774], ["In", "4c", 0.2807, 0.25, 0.8981]], "relaxed_in": "r²SCAN", "starting_structure": "a calculated one from the Alexandria database"}, "values": {"refractive_index_at_589_nm": null, "onset_of_direct_absorption_at_1_per_μm_eV": null}, "ground_state": {"method": "r²SCAN", "program": "dft", "energy_above_hull_meV_per_atom": 27, "magnetic_order": "none"}, "notes_on_the_results": {"notes": ["Since the unshifted direct gap with the coupling is so narrow, none of the figures in these notes is given as a value.", "Every transition is moved up by 0.14 eV, which without the coupling would make the least direct gap 0.22 eV, as in HSE06. The coupling leaves r²SCAN's least direct gap as it is. It leaves r²SCAN's band gap as it is, so the band gap is taken as the 0.21 eV in HSE06.", "Averaged over polarisations, absorption reaches 1 per μm (10⁴ cm⁻¹) at 0.22 eV, which is 0.01 eV above the band gap of 0.21 eV, and 10 per μm at 0.70 eV. At 589 nm (2.10 eV) it is 63 per μm.", "Some polarisation reaches 1 per μm at 0.22 eV, and at 0.55 eV all of them do, a spread of 0.32 eV. By axis, it is first reached at 0.50 eV along a, 0.22 eV along b and 0.55 eV along c.", "Up to 7 eV, the mean ε₂, smoothed by 0.1 eV, has peaks of 35 at 1.0 eV and 4.8 at 6.2 eV.", "With the ions held, the mean permittivity is 43.25 in the static limit, for a long-wave index of 6.58 and a birefringence of 2.893. At 589 nm the mean refractive index is 2.60 (2.09 along a, 2.84 along b and 2.93 along c), with a birefringence of 0.839. That photon's energy lies above the direct gap, so the index there is the real part of a complex one, and can change fast with the wavelength. The mean index doesn't rise from 656 nm to 486, where it is 2.90 and 2.53, so it has no Abbe number.", "Sunlight (AM1.5G) offers 69.0 mA/cm² above the band gap of 0.21 eV, of which a film 500 nm thick on a mirror, with no reflection at its front, absorbs 68.7. With only the radiative loss of a perfect absorber with that gap, the film's efficiency would be 1.7%.", "Without the coupling, by the same functional and shift, absorption would reach 1 per μm at 0.22 eV, which is 0.01 eV above its band gap of 0.21 eV; the spread between polarisations would be 0.33 eV; at 589 nm the absorption would be 64 per μm and the index 2.59; the film's efficiency would be 1.7%.", "The shift exceeds the unshifted direct gap with the coupling, so the strength of the absorption near the edge is uncertain. With the coupling the unshifted direct gap is under 0.15 eV. In this sum one k-point at so narrow a gap stands for its whole cell of the mesh, or is missed, so the absorption near the edge and the permittivity can be out several times over."], "on_the_method": {"known_error": "Our tests don't cover a spectrum that fails its checks."}}, "run_times": {"this_property": ["r²SCAN single point (12 atoms, 24 k-points): 9 s on 4 vCPUs (AMD EPYC).", "HSE06 single point with band energies, 3 runs (12 atoms, 54 k-points): from 35 s (bands at 11 k-points) to 40 s (bands at 9 k-points) on 32 vCPUs (AMD EPYC), summing to 1.9 min.", "r²SCAN+SOC single point with band energies (12 atoms, 54 k-points, with a search for the band edges over many further k-points): 20 s on 16 vCPUs (AMD EPYC).", "r²SCAN+SOC ground state and band symmetries (12 atoms, 96 k-points): 2.8 min on 16 vCPUs (AMD EPYC).", "r²SCAN+SOC single point with independent-particle optics (12 atoms, 160 k-points, 1,280-point k-mesh for the optics, 358 bands): 14 min on 16 vCPUs (AMD EPYC).", "r²SCAN single point with independent-particle optics (12 atoms, 160 k-points, 1,280-point k-mesh for the optics, 179 bands): 76 s on 16 vCPUs (AMD EPYC).", "r²SCAN single point with independent-particle optics (12 atoms, 90 k-points, 45-point k-mesh for the optics, 179 bands, k·p interpolation between the k-points): 83 s on 4 vCPUs (AMD EPYC).", "Together these used 6.0 vCPU-hours."]}}